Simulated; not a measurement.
{"formula": "ZrIrPdGa", "space_group": "F-43m", "property": "orbital make-up of the electronic states", "method": {"name": "r²SCAN, with Löwdin's projections of the states", "program": "our DFT code", "known_error": "In our tests on 61 crystals, our DFT code and VASP agreed within 0.05 eV on a centre and 1 point on a share nine times in ten, but another choice of orbitals often changes a share by 10 to 60% of itself, and typically moves a centre by 0.1 eV, or by 0.3 for an early metal's d and 0.7 for a metal's p."}, "notes": ["Our DFT code projects the states on free atoms' orbitals, made orthogonal by Löwdin's method, and our own script averages over energy, so counts and shares are approximate.", "A shell's centre is the mean energy of the middle 80% of its filled states, over all its element's atoms, and its marks are the means around their 10% and 90% points. Its count includes its share of the bonds, so a formally empty shell has one too.", "Energies are from the Fermi level, and states are counted down to −12 eV, or −17 for Zr 4d, Ga 4s and Ga 4p. A shell may have gaps between its marks, so its centre is a mean and needn't be a level. Weight in a distant band can pull a mark far out, and the centre too.", "Densities of states are of both spins, and are converged to about 5%, except beside narrow peaks and in dips. Those at the Fermi level are averaged over about 0.1 eV, so beside a steep edge they take in its tail.", "The rest of the states lies in shells that aren't named, such as most elements' outer s, or in no orbital, as between the atoms. Most metals' empty p shells aren't projected on, so their neighbours' counts and shares take in part of that weight.", "These states are calculated without spin–orbit coupling, which would split Ir 5d."], "structure": {"cell": {"a": 6.375}, "sites": [["Zr", "4a", 0, 0, 0], ["Ir", "4c", 0.25, 0.25, 0.25], ["Pd", "4d", 0.75, 0.75, 0.75], ["Ga", "4b", 0.5, 0.5, 0.5]], "relaxed_in": "r²SCAN", "starting_structure": "a calculated one from the Alexandria database"}, "values": {"filled_shells": {"Zr 4d": {"electrons_per_atom": 2.9, "centre_eV": -3.41, "lower_mark_eV": -6.2, "upper_mark_eV": -0.7}, "Ir 5d": {"electrons_per_atom": 8.0, "centre_eV": -3.1, "lower_mark_eV": -5.0, "upper_mark_eV": -1.5}, "Pd 4d": {"electrons_per_atom": 9.2, "centre_eV": -3.88, "lower_mark_eV": -5.3, "upper_mark_eV": -2.0}, "Ga 4s": {"electrons_per_atom": 1.2, "centre_eV": -7.42, "lower_mark_eV": -9.0, "upper_mark_eV": -2.1}, "Ga 4p": {"electrons_per_atom": 2.4, "centre_eV": -3.88, "lower_mark_eV": -6.1, "upper_mark_eV": -0.7}}, "states_at_the_fermi_level_per_eV_per_atom": 0.5, "mean_states_per_eV_per_atom_in_ranges_from_the_fermi_level": {"−1.5 to 0 eV": 0.4, "−0.3 to 0 eV": 0.46, "0 to 0.3 eV": 0.62, "0 to 1.5 eV": 0.43}, "shares_at_the_fermi_level_percent": {"Zr 4d": 27, "Ir 5d": 24, "Ga 4p": 20, "Pd 4d": 17, "Ga 4s": 2, "the rest": 9}, "states_at_the_fermi_level_per_eV_per_atom_of_its_element": {"Zr 4d": 0.54, "Ir 5d": 0.48, "Pd 4d": 0.35, "Ga 4s": 0.049, "Ga 4p": 0.39}}, "ground_state": {"method": "r²SCAN", "program": "our DFT code", "energy_above_hull_meV_per_atom": 96, "magnetic_order": "none"}, "notes_on_the_results": {"notes": ["Within 1.5 eV of the Fermi level the density of states, per eV and atom and averaged over about 0.1 eV, is highest (0.70) at −0.55 eV. It stays above half of that from −0.88 to +0.78 eV. Within 1.5 eV of the Fermi level it is lowest (0.10) at −1.15 eV."]}, "run_times": {"this_property": ["Our DFT code, r²SCAN single point with density of states (4 atoms, 10×10×10 k-mesh, 18×18×18 k-mesh for the density of states): 29 s on 4 vCPUs (Intel Xeon)."]}}